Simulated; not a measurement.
{"formula": "CdPuO4", "space_group": "Cmmm", "property": "magnetic ground state among collinear orders", "method": {"name": "r²SCAN", "program": "dft", "known_error": "On compounds of Ce, Yb and the actinides in our tests, it told rightly whether a magnet has a net moment or is an antiferromagnet in 29 of 41, and gave moments to 30 of 43 that have no magnetic order."}, "notes": ["The moments are spins alone, and a site's is that within a sphere whose radius is about 0.4 of its atom's shortest bond.", "A label such as O1 counts that element's sites, in the structure's order.", "The values with spin–orbit coupling rest on a further run, with no atom moved and the spins started along c. All the others leave it out. A small change in an actinide's spin doesn't show that the coupling matters little.", "A partly filled 5f shell has several states in r²SCAN, and a calculation can end in one that is up to 0.1 eV per atom above the lowest, with another gap and another ranking of the magnetic orders.", "The moments on plutonium are the spins alone, without the orbital moment, which opposes the spin and is usually as large or larger. The real moments on plutonium, and their order, may be quite different, or they may vanish.", "r²SCAN puts the filled 5f levels of plutonium too high and the empty ones too low, so the real gap may be much wider than r²SCAN's, as it was by 1.5 to 2 eV in our tests of three dioxides."], "caution": "Some of these results are doubtful; see the notes after them.", "structure": {"cell": {"a": 6.846, "b": 6.991, "c": 3.499}, "sites": [["Cd", "2a", 0, 0, 0], ["Pu", "2c", 0.5, 0, 0.5], ["O", "4h", 0.2228, 0, 0.5], ["O", "4i", 0, 0.3158, 0]], "relaxed_in": "r²SCAN", "starting_structure": "a calculated one, made by putting other elements into a structure from the Materials Project or the Crystallography Open Database and relaxing it with the learned potential PET-OMat"}, "values": {"magnetic_order": "antiferromagnetic", "kind_of_order_is_decided_in_this_method": true, "net_moment_μB_per_formula_unit": 0.0, "site_moments_μB": {"Pu": [1.94, -1.94], "O1": [0.12, -0.12], "O2": [0.08, -0.08]}, "with_spin_orbit": {"sizes_of_spin_moments_μB": {"Pu": 1.77}}, "without_it_on_the_same_k_points": {"sizes_of_spin_moments_μB": {"Pu": 1.94}}, "list_of_orders_from_another_structure_or_filling": [{"order": "the ground state's order (spins opposed in none of the Pu–Pu pairs at 3.49 Å, half at 4.90 Å and all at 6.85 Å)", "energy_meV_per_magnetic_atom": -35}, {"order": "spins opposed in none of the Pu–Pu pairs at 3.49 Å, 1/4 at 4.90 Å and half at 6.85 Å", "energy_meV_per_magnetic_atom": -34}, {"order": "spins opposed in none of the Pu–Pu pairs at 3.49 Å, 3/4 at 4.90 Å and half at 6.85 Å", "energy_meV_per_magnetic_atom": -34}, {"order": "spins opposed in none of the Pu–Pu pairs at 3.49 Å, all at 4.90 Å and none at 6.85 Å", "energy_meV_per_magnetic_atom": -0.3}, {"order": "parallel spins", "energy_meV_per_magnetic_atom": 0}, {"order": "spins opposed in all of the Pu–Pu pairs at 3.49 Å, half at 4.90 Å and all at 6.85 Å", "energy_meV_per_magnetic_atom": 38}]}, "ground_state": {"method": "r²SCAN", "program": "dft", "energy_above_hull_meV_per_atom": 0}, "notes_on_the_results": {"notes": ["By their coarse meshes of k-points, the list's energies can be several meV off.", "Spins are parallel out to 3.50 Å, and opposed in half of the Pu–Pu pairs at 4.89 Å and in half at 6.01 Å. The spins form alternating (110) layers, 4.9 Å apart.", "This is the lowest state found from 11 collinear starts. The list's distances and energies, per Pu, are from rougher runs with fewer k-points, on the structure to which parallel spins first relaxed. With the two compared states relaxed and with the full k-points, this state lies 1.8 meV per Pu below parallel spins. The list leaves out further states, from −0.2 up. In the list, the state at 0 is a metal.", "Parallel spins gain 41 meV per Pu by a distortion that changes the crystal's symmetry, to which an opposed order led, and the comparison allows for that. Much of that gain may come from another filling of the f orbitals, and not from the atoms' moves.", "In its magnetic order, a distortion strains the crystal by up to 0.5% and shifts atoms by up to 0.06 Å, which is averaged out in the structure that is given.", "The list is from before parallel spins gained 41 meV per Pu, so its differences hold much of that gain, and aren't couplings of the spins."]}}